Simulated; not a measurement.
{"formula": "RhGeO4", "space_group": "Cmmm", "property": "plasma frequency and Fermi velocity", "method": {"name": "r²SCAN", "program": "The DFT code and BoltzTraP2 26.3.1", "known_error": "In our tests on 28 metals, its plasma frequencies missed the measured ones by 13% in the median and were mostly too high, most of all in the magnets Fe and FeSn, at 1.7 and 2.6 times the measured."}, "notes": ["BoltzTraP2 interpolated the bands from 3376 irreducible k-points. The sums over the Fermi surface are at 300 K, without spin–orbit coupling, averaged over magnetic domains. The plasma frequency is Drude's, unscreened. All electrons are taken to have one mean free path λ, which isn't calculated. Correlations that make electrons heavier are left out.", "These are the figures of the magnetic order that is given, and can change much with that order.", "The remaining notes are on the crystal's structure and ground state.", "Without a U, r²SCAN can turn an insulating oxide or halide with moments into a metal.", "r²SCAN can give a metal moments that are too large, or that the real one lacks, and can choose the wrong order."], "caution": "Some of these results are doubtful; see the notes after them.", "values": {"plasma_frequency_eV": 0.85, "rms_fermi_velocity_1e5_m_per_s": 1.61, "resistivity_times_mean_free_path_1e-16_ohm_m2": 117, "lowest_plasma_frequency_eV": 0.71, "highest_plasma_frequency_eV": 1.06, "resistivity_times_mean_free_path_along_best_axis_1e-16_ohm_m2": 84.2, "resistivity_times_mean_free_path_along_worst_axis_1e-16_ohm_m2": 149}, "structure": {"cell": {"a": 6.317, "b": 6.34, "c": 2.979}, "sites": [["Rh", "2a", 0, 0, 0], ["Ge", "2c", 0.5, 0, 0.5], ["O", "4h", 0.2008, 0, 0.5], ["O", "4i", 0, 0.3132, 0]], "relaxed_in": "r²SCAN", "starting_structure": "a calculated one from the Open Quantum Materials Database"}, "ground_state": {"method": "r²SCAN", "program": "dft", "energy_above_hull_meV_per_atom": 69, "magnetic_order": "antiferromagnetic"}, "notes_on_the_results": {"notes": ["The plasma frequency is 1.06 eV along c, 0.73 along b and 0.71 along a, with a root mean square of 0.85. On their own k-mesh, these sums have 0.11 states per eV and atom at the Fermi level.", "The resistivity times λ is 84.2 × 10⁻¹⁶ Ω m² along c, 144 along b and 149 along a, with a harmonic mean of 117.", "In this method it has few carriers, whose number rests on a slight overlap of the bands, so these figures are only rough.", "The remaining notes are on the crystal's structure and ground state.", "Another structure of this formula, one from Alexandria in space group I4_1md, lies 47 meV per atom below the crystal.", "The ground state leaves out spin–orbit coupling, which is strong on Rh, and can change or remove the moments, and with them the order and any gap."]}, "run_times": {"this_property": ["r²SCAN single point with band energies, 11 runs (12 atoms, 720 k-points, spin-polarised): from 16 s (bands at 320 k-points) to 45 s (bands at 844 k-points) on 16 vCPUs, summing to 4.9 min.", "BoltzTraP2, band interpolation and Boltzmann transport, 3 runs (12 atoms, 6 bands): from 3 s (174 irreducible k-points) to 7 s (1,219 irreducible k-points) on 4 vCPUs (Intel Xeon), summing to 13 s.", "BoltzTraP2, band interpolation and Boltzmann transport (12 atoms, 6 bands, 3,376 irreducible k-points): 29 s on 32 vCPUs (Intel Xeon).", "Together these used 95 vCPU-minutes."]}}